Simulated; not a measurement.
{"formula": "BaSi6N8", "space_group": "Imm2", "property": "Seebeck coefficient against doping and temperature", "of": {"carriers": "electrons"}, "method": {"name": "Boltzmann equation at a constant relaxation time, on HSE06's bands with spin–orbit coupling, as our own script fitted them to its levels and r²SCAN's", "program": "The DFT code and BoltzTraP2 26.3.1"}, "notes": ["BoltzTraP2 interpolated the bands from 181 k-points that symmetry leaves distinct, and misses further points near the edges by about 1 meV.", "Each mass is that of one parabolic band with as many electrons and the same conductivity or Seebeck coefficient.", "The values without an axis are for grains of all orientations side by side.", "While one sign of carrier conducts, the coefficient depends on how the relaxation time changes with energy, and not on its length. The second set of values has scattering in proportion to the density of states, which in doped crystals missed measurements by more, nearly always falling short, and sometimes had the wrong sign.", "The highest power factor is sought among the dopings of 10¹⁷ to 10²¹ per cm³ that give the coefficient the carriers' own sign, and leave the Fermi level within 0.5 eV of the gap.", "Doping only moves the Fermi level in the static crystal's bands, which is crude at 10²¹ per cm³. Phonon drag and polarons are left out, and whether the crystal can be so doped or so heated isn't calculated.", "The remaining notes are on the crystal's structure and ground state.", "The gap in r²SCAN is typically 20 to 30% too narrow, by our tests."], "caution": "Some of these results are doubtful; see the notes after them.", "values": {"net_doping_per_cm3": [1e+18, 1e+19, 1e+20, 1e+21], "seebeck_coefficient_microvolt_per_K": {"300 K": [-574, -376, -188, -48], "600 K": [-656, -458, -263, -90], "900 K": [-701, -503, -306, -120]}, "seebeck_coefficient_with_scattering_by_density_of_states_microvolt_per_K": {"300 K": [-521, -326, -149, -26], "600 K": [-614, -416, -223, -52], "900 K": [-658, -459, -263, -76]}, "seebeck_coefficient_by_axis_microvolt_per_K": {"a": {"300 K": [-576, -378, -190, -48], "600 K": [-658, -460, -264, -89], "900 K": [-700, -502, -305, -117]}, "b": {"300 K": [-578, -381, -190, -41], "600 K": [-653, -455, -258, -81], "900 K": [-695, -496, -299, -113]}, "c": {"300 K": [-562, -365, -180, -57], "600 K": [-660, -462, -269, -104], "900 K": [-713, -514, -318, -136]}}, "conductivity_over_relaxation_time_1e18_per_ohm_m_s": {"300 K": [0.022, 0.22, 2.1, 18], "600 K": [0.02, 0.2, 1.9, 16], "900 K": [0.017, 0.17, 1.7, 15]}, "conductivity_over_relaxation_time_by_axis_1e18_per_ohm_m_s": {"a": {"300 K": [0.027, 0.27, 2.6, 22], "600 K": [0.025, 0.25, 2.4, 21], "900 K": [0.022, 0.22, 2.1, 18]}, "b": {"300 K": [0.025, 0.25, 2.4, 19], "600 K": [0.022, 0.22, 2.2, 17], "900 K": [0.019, 0.19, 1.9, 15]}, "c": {"300 K": [0.014, 0.14, 1.3, 11], "600 K": [0.012, 0.12, 1.2, 11], "900 K": [0.011, 0.11, 1.1, 10]}}, "fermi_level_above_the_conduction_band_bottom_eV": {"300 K": [-0.11, -0.05, 0.02, 0.18], "600 K": [-0.27, -0.15, -0.03, 0.17], "900 K": [-0.46, -0.28, -0.1, 0.14]}, "conductivity_mass_in_electron_masses": {"300 K": [1.3, 1.3, 1.3, 1.6], "600 K": [1.4, 1.4, 1.5, 1.7], "900 K": [1.6, 1.6, 1.6, 1.9]}, "seebeck_mass_in_electron_masses": {"300 K": [1.9, 1.9, 1.9, 1.6], "600 K": [1.8, 1.8, 1.8, 1.6], "900 K": [1.7, 1.7, 1.6, 1.5]}, "highest_power_factor_over_relaxation_time_1e10_W_per_m_K2_s": {"300 K": 7.8, "600 K": 17, "900 K": 24}, "doping_at_that_power_factor_per_cm3": {"300 K": 2e+20, "600 K": 4e+20, "900 K": 5e+20}, "seebeck_coefficient_at_that_power_factor_microvolt_per_K": {"300 K": -151, "600 K": -162, "900 K": -173}, "gap_of_these_bands_eV": 4.52}, "structure": {"cell": {"a": 7.938, "b": 9.356, "c": 4.841}, "sites": [["Ba", "2a", 0, 0, 0], ["Si", "4d", 0, 0.3715, 0.4835], ["Si", "8e", 0.2011, 0.3392, 0.9884], ["N", "4c", 0.2154, 0, 0.5445], ["N", "4d", 0, 0.3176, 0.1386], ["N", "8e", 0.1794, 0.2982, 0.6371]], "relaxed_in": "r²SCAN", "starting_structure": "a calculated one from the Materials Project"}, "ground_state": {"method": "r²SCAN", "program": "dft", "energy_above_hull_meV_per_atom": 0, "magnetic_order": "none"}, "notes_on_the_results": {"notes": ["The bands are r²SCAN's, corrected by a fit to HSE06's own levels at 52 k-points. Near the edges the fit misses a point that is left out of it by about 1 meV, on average.", "The bands have a gap of 4.52 eV, against a gap of 3.79 eV in r²SCAN with spin–orbit coupling.", "Within 0.3 eV of their bottom, the conduction bands have minima at a point near k = (0, 1, 0.17) (2 valleys). Here k is in the reciprocal axes of the conventional cell. Valleys with a barrier of under 15 meV between them count as one."], "on_the_method": {"known_error": "In our only tests with gaps over 1 eV in r²SCAN, on three oxides and TiCoSb, whose gaps reach 2.2 eV, it fell short of all 14 measured coefficients, typically by a third."}}, "run_times": {"this_property": ["r²SCAN+SOC single point with band energies, 3 runs (15 atoms, 45 k-points): from 10 s (bands at 12 k-points) to 54 s (bands at 170 k-points) on 16 vCPUs (AMD EPYC), summing to 84 s.", "Gaussian-process model of a hybrid's correction to the bands, 3 runs: 1 to 2 s each on 4 vCPUs (AMD EPYC), summing to 5 s.", "HSE06+SOC single point with band energies, 2 runs (15 atoms, 32 k-points, light settings): 3.5 min (bands at 18 k-points) and 3.6 min (bands at 22 k-points) on 16 vCPUs (AMD EPYC).", "BoltzTraP2, band interpolation and Boltzmann transport (15 atoms, 12 bands, 181 irreducible k-points): 7 s on 4 vCPUs (AMD EPYC).", "BoltzTraP2, band interpolation and search for valleys (15 atoms, 12 bands, 181 irreducible k-points): 4 s on 4 vCPUs (AMD EPYC).", "Together these used 2.3 vCPU-hours."]}}